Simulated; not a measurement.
{"formula": "Na2SrCeO4", "space_group": "P2/m", "property": "effective masses", "method": {"name": "r²SCAN without spin–orbit coupling or phonons, as the bare bands' conductivity masses, averaged over each edge's carriers at 300 K", "program": "The DFT code and BoltzTraP2 26.3.1"}, "notes": ["A carrier's mass is the harmonic mean over directions.", "The distance to the next band is the least at one k-point, among the states within 0.1 eV of the edge.", "A density-of-states mass gives the effective density of states at 300 K, and can lie under the conductivity mass where a band isn't parabolic.", "Values are capped at 50 mₑ. A heavier mass is only rough, and the interpolation's noise can make it far too light.", "Coordinates of k are in the reciprocal axes of the conventional cell.", "The remaining notes are on the crystal's structure and ground state.", "The gap in r²SCAN is typically 20 to 30% too narrow, by our tests."], "caution": "Some of these results are doubtful; see the notes after them.", "values": {"electron_mass_mₑ": 28, "electron_masses_by_direction_mₑ": {"along b": 10, "along c": "over 50", "normal to the bc plane": "over 50"}, "electron_density_of_states_mass_mₑ": 20, "effective_density_of_conduction_states_at_300_K_per_cm3": 2.3e+21, "conduction_bottom_at": "zone-boundary point k = (0.5, 0, −0.5)", "distance_to_the_next_conduction_band_eV": 0.14, "hole_mass_mₑ": 3.5, "hole_masses_by_direction_mₑ": {"at 5° from [10−1]": 1.6, "at 2° from [101]": 8.0, "along b": 11}, "hole_density_of_states_mass_mₑ": 4.9, "effective_density_of_valence_states_at_300_K_per_cm3": 2.7e+20, "valence_top_at": "zone-boundary point k = (0.5, 0, 0)", "distance_to_the_next_valence_band_eV": 0.26}, "structure": {"cell": {"a": 5.868, "b": 3.569, "c": 6.191, "beta": 110.7}, "sites": [["Na", "1a", 0, 0, 0], ["Na", "1f", 0, 0.5, 0.5], ["Sr", "1e", 0.5, 0.5, 0], ["Ce", "1g", 0.5, 0, 0.5], ["O", "2m", 0.2853, 0, 0.7246], ["O", "2n", 0.2779, 0.5, 0.2779]], "relaxed_in": "r²SCAN", "starting_structure": "a calculated one from the Alexandria database"}, "ground_state": {"method": "r²SCAN", "program": "dft", "energy_above_hull_meV_per_atom": 30, "magnetic_order": "none"}, "notes_on_the_results": {"notes": ["Electrons, whose edge lies at the zone-boundary point k = (0.5, 0, −0.5): 10.3 mₑ along b, 110 along c and 880 normal to the bc plane, with a harmonic mean of 27.8. Their density-of-states mass, with all bands and valleys, is 20.2 mₑ. At the edge's own wavevector, the next band lies 0.20 eV higher. Among the states within 0.1 eV of the edge, that vertical distance falls to about 0.14 eV.", "HSE06 puts the conduction bottom at zone-boundary point k = (0.5, 0.5, 0), so the electrons' masses may differ from these.", "The conduction band may be cerium's 4f, which r²SCAN misplaces."], "on_the_method": {"known_error": "We have no test on bands as narrow as its electrons' and holes', whose masses depend strongly on the functional, and whose real carriers often hop as small polarons."}}, "run_times": {"this_property": ["r²SCAN single point with band energies (8 atoms, 80 k-points, bands at 126 k-points): 13 s on 4 vCPUs (AMD EPYC).", "r²SCAN single point with band energies, 4 runs (8 atoms, 80 k-points): from 7 s to 12 s (both of those: bands at 320 k-points) on 16 vCPUs, summing to 36 s.", "BoltzTraP2, band interpolation and Boltzmann transport (8 atoms, 7 bands, 644 irreducible k-points): 16 s on 4 vCPUs (AMD EPYC).", "Together these used 12 vCPU-minutes."]}}